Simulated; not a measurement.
{"formula": "RbYS2", "space_group": "R-3m", "property": "point defect", "of": {"defect": "Zr on Y's site"}, "method": {"name": "r²SCAN+rVV10 supercell at one k-point, searched from several starting structures in PBEsol, corrected for its size, and set against HSE06's band edges", "program": "VASP 6.6.1, with our DFT code for the band edges and the permittivity, and pydefect 0.10.1 for the correction"}, "notes": ["Charges from +1 to −3 were calculated, in a supercell of 48 atoms whose images lie 11.4 Å apart. There, at one mean-value k-point, away from Γ, VASP relaxed 18 defect structures with PBEsol, and then, with r²SCAN+rVV10, the best at each charge that the defect held. A relaxation stops, often at its first step in the second functional, once it is predicted to gain under 4 meV more in the first or 8 meV in the second, and that gain is counted. One that runs out of steps may have up to 50 meV left. The size correction (after Kumagai and Oba) uses a static permittivity of 7.2 to 12.4 by axis.", "Where Zr has a partly filled d or f shell, its levels are less sure, since r²SCAN misplaces such a shell.", "The remaining notes are on the crystal's structure and ground state.", "The gap in r²SCAN+rVV10 is typically 20 to 30% too narrow, by our tests."], "caution": "Some of these results are doubtful; see the notes after them.", "values": {"host_band_gap_eV": 3.27, "stable_charges": [1, 0], "further_charges_may_be_stable": true, "transition_levels": [{"charges": "+1/0", "above_valence_band_eV": 2.51, "below_conduction_band_eV": 0.76, "kind": "electron localised at the defect"}], "formation_energy_with_fermi_level_at_valence_band_top_eV": {"+1": -2.14, "0": 0.37, "-1": 3.76}, "formation_energy_with_fermi_level_in_mid_gap_eV": -0.51, "growth_for_these_energies": {"favours_the_defect": "most", "chemical_potentials_from_elements_at_0_K_eV": {"Zr": -1.69, "Y": -3.3}, "in_equilibrium_with": ["solid ZrS (structure by analogy)", "solid Rb₂ZrS₃ from Alexandria"]}, "unpaired_electrons": {"+1": 0, "0": 1}, "capture_of_a_carrier": {"charge_before": 0, "captures": "hole", "zero_phonon_line_eV": 2.51, "relaxation_energy_eV": 0.37, "mean_phonon_energy_meV": 35, "huang_rhys_factor": 10.6, "classical_barrier_to_nonradiative_capture_eV": 3.12, "emission_peak_if_radiative_eV": 2.14, "emission_width_at_300_K_eV": 0.35}}, "structure": {"cell": {"a": 4.046, "c": 22.828}, "sites": [["Rb", "3a", 0, 0, 0], ["Y", "3b", 0, 0, 0.5], ["S", "6c", 0, 0, 0.2313]], "relaxed_in": "r²SCAN+rVV10", "starting_structure": "a measured one from the Crystallography Open Database"}, "ground_state": {"method": "r²SCAN+rVV10", "program": "our DFT code", "energy_above_hull_meV_per_atom": 0, "magnetic_order": "none"}, "notes_on_the_results": {"notes": ["Aligned by the mean electrostatic potential, HSE06's valence-band top lies 0.37 eV below r²SCAN+rVV10's, and its conduction-band bottom 0.24 eV above r²SCAN+rVV10's, whose gap is 2.66 eV with the supercell's settings. Unless it is said below, a deep level stays put while those edges move, so its depth changes by that edge's shift.", "At the level (+1/0) the electron is localised on a single Zr (one with 6 S neighbours). Its energy is taken from the orbital that it fills, in the distorted cell with that orbital empty, since r²SCAN would spread it out, and moves with the conduction-band bottom from r²SCAN to HSE06. It isn't known whether the defect can turn negative, since no starting structure put a second electron into the first one's distortion.", "At a charge of +1, it has 6 S at 2.62 Å, where Y had 6 S at 2.76 Å. At a charge of 0 the defect has the localised electron. 70% of its orbital is on one Zr. The Zr's 6 bonds to S, of 2.62 Å, lengthen by between 0.03 and 0.07 Å.", "At a charge of 0 the defect can capture a hole from the valence-band top, which frees 2.51 eV. The atoms then move, by 1.2 amu^½ Å in mass-weighted distance, and give 0.37 eV to phonons, so the emission peaks at 2.14 eV. Of that relaxation, 0.22 eV is the correction for the cell's size, mostly for the ions' polarisation beyond it. The motion and its forces are only those within the cell. By the forces that set off that motion, the phonons' mean energy is 35 meV, and so the Huang–Rhys factor is 11. That makes the band 0.26 eV wide at half its height in the cold, and 0.35 eV at 300 K. The two states' parabolas cross 3.1 eV up, which is the classical barrier to capture without light. Any error in HSE06's gap passes into these energies. Stiff modes rule the phonons' mean energy, so the Huang–Rhys factor is a lower bound. This isn't the light of a transition within Zr's own d or f shells, which wasn't calculated. In our tests in GaN, this method's emission peaks were 0.15 to 0.9 eV too low.", "With the Fermi level less than 2.14 eV above the valence-band top its energy is below zero, so it would form until it had pushed the Fermi level back.", "Only the nearest neighbours are listed, so longer bonds may be left out. HSE06 often makes so wide a gap too narrow, by a few tenths of an eV or, in the widest, by over 2 eV, so levels may lie further from one edge or both than is given, and one just inside the true gap may be missed. The edges' error also passes into the formation energies of charged states, and of those with a shallow or localised carrier."], "on_the_method": {"known_error": "Twenty donors' levels were 0.15 eV from measured ones on average, but the seven deeper than 0.1 eV were 0.4 off and the worst 1.4; formation energies were 0.5 eV off for Schottky and Frenkel pairs, nearly all in halides, and a like calculation of neutral oxygen vacancies was 0.8 eV off."}}, "run_times": {"this_property": ["Our DFT code, r²SCAN single point, 2 runs (4 atoms): 4 s (100 k-points) and 6 s (392 k-points) on 4 vCPUs (AMD EPYC).", "Our DFT code, r²SCAN single point with band energies, 2 runs (4 atoms, 100 k-points): 4 s (bands at 8 k-points) and 6 s (bands at 68 k-points) on 4 vCPUs (AMD EPYC).", "Our DFT code, HSE06 single point (4 atoms, 100 k-points): 10 s on 16 vCPUs (AMD EPYC).", "Our DFT code, r²SCAN single point with band energies (4 atoms, 196 k-points, bands at 4 k-points): 5 s on 4 vCPUs (AMD EPYC).", "Our DFT code, r²SCAN DFPT Γ-point phonons, permittivity and Born charges with their ground state (4 atoms, 100 k-points, further k-points of its own for the field's response): 23 s on 4 vCPUs (AMD EPYC).", "pydefect, finite-size charge corrections, 26 runs: 2 s each on 4 vCPUs, summing to 52 s.", "Its runs, timed or not, include those on the perfect crystal, and any on an element, but not those behind its hull of competing phases."]}}